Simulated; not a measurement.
{"formula": "Li8Zn2Ge3", "space_group": "R-3c", "property": "optical response and colour of a metal", "method": {"name": "r²SCAN", "program": "dft", "known_error": "In our tests on 21 metals, its reflectance near 633 nm missed the measured one by 4 percentage points in the median, but by 19 to 28 in copper, TiN and AuAl₂, and in an earlier test by 38 in VN."}, "notes": ["The spectrum is that of independent particles, without local fields or spin–orbit coupling. The free electrons' damping isn't calculated, but taken as 0.1 eV. The transitions between bands are smeared by 0.1 eV, and their lifetimes, which would smooth peaks and dips, are left out.", "A reflectance is a flat surface's at normal incidence, and the colour is that of its mirror reflection in daylight. They and ε are means over polarisations. The film is free-standing and has that mean ε, and the sunlight is AM1.5G. The sphere is far smaller than the wavelength, and a value for a range is a mean over photon energy. The dip is the lowest clear local minimum from 390 to 750 nm, and its place is only rough.", "The lowest plasmon is taken as the first energy at which ε₁ rises through zero with an ε₂ under 2, or under 5 if that zero is sharp. The strongest peak of energy loss can lie far higher.", "The remaining notes are on the crystal's structure and ground state.", "A measured crystal that otherwise matches it is reported with a distortion to a lower symmetry, which the calculated one lacks."], "structure": {"cell": {"a": 7.485, "c": 24.273}, "sites": [["Li", "12c", 0, 0, 0.1998], ["Li", "36f", 0.0041, 0.3547, 0.1959], ["Zn", "12c", 0, 0, 0.082], ["Ge", "18e", 0.6741, 0, 0.25]], "relaxed_in": "r²SCAN", "starting_structure": "a measured one from the Crystallography Open Database"}, "values": {"unscreened_plasma_energy_of_free_electrons_eV": 2.64, "least_unscreened_plasma_energy_over_polarisations_eV": 1.4, "polarisation_of_plasmon_and_onset": "across c", "lowest_plasmon_eV": 0.89, "interband_onset_eV": null, "width_of_clear_window_above_plasmon_eV": 0.0, "reflectance_percent": {"450 nm": 52, "550 nm": 49, "633 nm": 42, "650 nm": 41}, "permittivity_at_633_nm": {"ε1": 19, "ε2": 8.9}, "dip_in_reflectance": {"wavelength_nm": 420, "reflectance_percent": 48}, "interband_ε2": {"0.5 eV": 3.6, "0.75 eV": 1.3, "1 eV": 0.98, "1.25 eV": 2.9, "1.5 eV": 5.9, "2 eV": 9.7, "3 eV": 18, "5 eV": 7.8}, "colour_CIELAB": {"L*": 75, "a*": -5, "b*": -3, "C*": 6}, "sunlight_absorbed_by_an_opaque_piece_percent": 57, "daylight_through_a_10_nm_film_percent": 21, "width_of_hyperbolic_range_eV": 0.36, "absorption_of_a_small_sphere_in_water_um2_per_um3": {"400 to 700 nm": 8.6, "700 to 1350 nm": 2.3}, "mean_interband_ε2_from_800_to_2500_nm": 2.5}, "ground_state": {"method": "r²SCAN", "program": "dft", "energy_above_hull_meV_per_atom": 0, "magnetic_order": "none"}, "notes_on_the_results": {"notes": ["The free electrons' plasma energy is 2.64 eV (3.1 across c and 1.4 along c). The plasmon is given for light polarised across c, where the crystal conducts best. With the transitions between bands, the lowest plasmon lies at 0.89 eV, where that polarisation's ε₁ rises through zero and ε₂, with the free electrons' part, is 2.5. With such a loss a zero counts only if its width is under a fifth of its energy, and this one's width is 0.11 eV, which depends on the assumed damping. By axis, the lowest plasmons are: 0.89 eV across c and none under 8 eV (a zero at 0.40 eV is too damped) along c.", "Up to 8 eV, the mean ε₂ of the transitions between bands has a local peak of 26 at 2.5 eV. For light polarised across c, the ε₂ of the transitions between bands is already over 1 at 0.3 eV, the lowest energy that is looked at, so no onset is given. It is over 1 at the plasmon, so no clear window, in which it would stay under 1, opens there.", "At 633 nm, depending on the polarisation, it reflects 43% across c and 41% along c, a contrast of 2 points.", "Between 0.5 and 5 eV, a small sphere of it in water absorbs with its most prominent peak at 0.82 eV, where its cross-section for each volume is 19 μm² per μm³ and ε is −3.4 + 3.1i for the polarisation that absorbs most. By 5 eV that cross-section has risen further, to 60. The sphere's plasmon needs ε₁ near −3.5 and a small ε₂.", "From 0.46 eV to 0.82 eV the crystal is hyperbolic: ε₁ is negative for one polarisation and positive for another, and in both larger in size than ε₂. The loss matters least at 0.54 eV, where ε is −30 + 9.8i across c and 5.8 + 1.7i along c. Its lower end is set by the positive ε₁, and just beyond it ε is 2.6 + 2.8i along c. Its upper end is set by the negative ε₁, and just beyond it ε is −2.9 + 3.0i across c.", "The remaining notes are on the crystal's structure and ground state.", "The crystal's relaxation began in space group R3c with 26 atoms in the primitive cell, and ended within 0.03 Å of the higher symmetry of space group R-3c."]}, "run_times": {"this_property": ["r²SCAN single point with independent-particle optics (26 atoms, 196 k-points, 119 empty bands): 25 min on 16 vCPUs (AMD EPYC)."]}}